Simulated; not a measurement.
{"formula": "MgZn3Se4", "space_group": "P-43m", "property": "a dopant's or impurity's charge states, levels and formation energy", "of": {"defect": "interstitial O"}, "series": ["Guests between the atoms in MgZn3Se4 (P-43m)", "O between the atoms in different crystals"], "results": {"r²SCAN": {"method": {"name": "r²SCAN supercell at one k-point, searched from several starting structures in PBEsol, corrected for its size, and set against HSE06's band edges, with the energies of the states that are stable or nearly so from a larger supercell of 96 atoms", "program": "VASP 6.6.1 for the supercells and the alignment of the band edges, and our DFT code for the host's permittivities, gap in HSE06 and competing phases, with our own scripts for the search, the relaxations and the size correction", "known_error": "As it's run here, against 10 measured levels of interstitials (all in Si or Ge), this method was 0.08 eV off on average, or 7% of the gap (18% at worst), where guessing mid-gap is 27% off. Any that it didn't find in the gap (2) count as at its edge. That passed our mark. The tests of the method as it's run here weren't blind: the calculation, and our rules for which values count, were refined after results on those cases had been seen, though nothing was fitted to them. Formation energies were checked only for 8 interstitial 3d metals in Si, and were 0.43 eV (16%) from measured ones on average, and mostly too low.", "formation_energies": "They are VASP's, all raised by 0.09 eV, which is our DFT code's difference from it on single points at a charge of 0, each with its own elements. That is because VASP's PAW files here are lighter."}, "values": {"host_band_gap_in_HSE06_eV": 2.64, "stable_charges": [1, 0, -2], "transition_levels": [{"charges": "+1/0", "above_valence_band_eV": 0.18, "below_conduction_band_eV": 2.46}, {"charges": "0/-2", "above_valence_band_eV": 1.76, "below_conduction_band_eV": 0.87}], "formation_energy_with_fermi_level_at_valence_band_top_eV": {"+1": 2.51, "0": 2.69, "-2": 6.22}, "formation_energy_with_fermi_level_in_mid_gap_eV": 2.69, "growth_for_these_energies": {"favours_the_defect": "most", "chemical_potentials_from_elements_at_0_K_eV": {"O": -3.04}, "in_equilibrium_with": ["the phases into which the crystal would decompose, in its place", "solid MgSe₂ from the Materials Project", "solid MgSe from the Materials Project", "solid MgO from the Materials Project"]}, "unpaired_electrons": {"+1": 1, "0": 0, "-2": 0}}, "bader_charges": {"method": "Bader's partition of r²SCAN's density in our DFT code, on VASP's structures and spins, in units of e. They are usually much smaller than formal charges.", "by_the_cell's_charge": {"+1": {"guest": -1.17, "nearest_neighbours": [{"element": "Mg", "count": 1, "mean_charge": 1.68, "in_the_perfect_crystal": 1.64}, {"element": "Zn", "count": 1, "mean_charge": 0.96, "in_the_perfect_crystal": 0.84}, {"element": "Se", "count": 1, "mean_charge": 0.26, "in_the_perfect_crystal": -1.04}]}, "0": {"guest": -1.2, "nearest_neighbours": [{"element": "Mg", "count": 1, "mean_charge": 1.68, "in_the_perfect_crystal": 1.64}, {"element": "Zn", "count": 1, "mean_charge": 0.98, "in_the_perfect_crystal": 0.84}, {"element": "Se", "count": 1, "mean_charge": -0.11, "in_the_perfect_crystal": -1.04}]}, "−2": {"guest": -1.41, "nearest_neighbours": [{"element": "Mg", "count": 1, "mean_charge": 1.68, "in_the_perfect_crystal": 1.64}, {"element": "Zn", "count": 3, "mean_charge": 0.97, "in_the_perfect_crystal": 0.84}]}}}, "second_code": {"method": "Our DFT code repeated the stable states in r²SCAN as single points on VASP's structures and spins, with its own PAW files and its own energies of the elements. It then searched each for a lower electronic state, with the spin free and the atoms held. The structures, the band edges, any change in a larger supercell and any hydrogen-like estimate are taken from the first calculation, so those aren't checked.", "levels_above_valence_band": {"(+1/0)": {"VASP_eV": 0.18, "dft_eV": 0.18, "difference_as_percent_of_the_gap": 0.2}, "(0/−2)": {"VASP_eV": 1.76, "dft_eV": 1.75, "difference_as_percent_of_the_gap": -0.4}}, "formation_energy_from_the_elements_in_mid_gap": {"VASP_eV": -0.43, "dft_eV": -0.35, "difference_as_percent": 19.8}, "search_by_charge": {"+1": "It found no state more than 0.05 eV lower.", "0": "It found no state more than 0.05 eV lower.", "−2": "It found no state more than 0.05 eV lower."}}, "g0w0": {"method": "Our DFT code ran G₀W₀ from r²SCAN, without spin–orbit coupling, on the host's own cell, with a k-mesh of 3×3×3, and on the defect's closed shells, with the supercell's 48 sites and one k-point. A closed shell's quasiparticle gives the level with the atoms held, and our own code corrects that for the cell's size, taking its charge as a point. VASP's energy of the relaxation that follows is added where an electron leaves, and subtracted where one arrives. A level that takes several electrons at once is the mean of its steps. These levels weren't converged in the cell's size or checked against measurements, and a d or f level can depend strongly on the functional from which G₀W₀ starts.", "host's_gap_eV": 3.07, "levels": {"(+1/0)": {"r²SCAN's_level_as_percent_of_HSE06's_gap": 7, "G₀W₀'s_level_above_its_valence_band_eV": 0.12, "as_percent_of_its_gap": 4, "steps": [{"from_charge": 0, "to_charge": 1, "G₀W₀'s_level_with_the_atoms_held_eV": -0.13, "r²SCAN's_relaxation_energy_eV": 0.25}]}, "(0/−2)": {"r²SCAN's_level_as_percent_of_HSE06's_gap": 67, "G₀W₀'s_level_above_its_valence_band_eV": 2.03, "as_percent_of_its_gap": 66, "steps": [{"from_charge": 0, "to_charge": -1, "G₀W₀'s_level_with_the_atoms_held_eV": 4.04, "r²SCAN's_relaxation_energy_eV": 1.16, "change_in_a_larger_supercell_eV": 0.07}, {"from_charge": -2, "to_charge": -1, "G₀W₀'s_level_with_the_atoms_held_eV": 0.91, "r²SCAN's_relaxation_energy_eV": 0.18, "change_in_a_larger_supercell_eV": 0.01}]}}}}, "HSE06": {"method": {"name": "HSE06 supercell at one k-point, with the atoms relaxed from where r²SCAN left them after a search in PBEsol, and corrected for its size, with r²SCAN's changes of energy in a larger supercell of 96 atoms", "program": "Our DFT code, after the semilocal runs in VASP 6.6.1, with our own scripts for the search, the relaxations and the size correction", "known_error": "As it's run here, against 9 measured levels of interstitials (all in Si or Ge), this method was 0.13 eV off on average, or 12% of the gap (28% at worst), where guessing mid-gap is 26% off. Any that it didn't find in the gap (2) count as at its edge. That missed our pass mark, since it lacked over a fifth of the levels. It gave no value for 1 more. The tests of the method as it's run here weren't blind: the calculation, and our rules for which values count, were refined after results on those cases had been seen, though nothing was fitted to them."}, "values": {"host_band_gap_eV": 2.64, "stable_charges": [1, 0, -2], "transition_levels": [{"charges": "+1/0", "above_valence_band_eV": 0.13, "below_conduction_band_eV": 2.51}, {"charges": "0/-2", "above_valence_band_eV": 1.87, "below_conduction_band_eV": 0.77}]}}, "DD-RSH-CAM": {"method": {"name": "DD-RSH-CAM supercell at one k-point, with the atoms relaxed from where r²SCAN left them after a search in PBEsol, and corrected for its size, with r²SCAN's changes of energy in a larger supercell of 96 atoms", "program": "Our DFT code, after the semilocal runs in VASP 6.6.1, with our own scripts for the search, the relaxations and the size correction", "known_error": "As it's run here, against 9 measured levels of interstitials (all in Si or Ge), this method was 0.23 eV off on average, or 20% of the gap (54% at worst), and mostly too high, where guessing mid-gap is 26% off. Any that it didn't find in the gap (2) count as at its edge. That missed our pass mark, since it lacked over a fifth of the levels. It gave no value for 1 more. The tests of the method as it's run here weren't blind: the calculation, and our rules for which values count, were refined after results on those cases had been seen, though nothing was fitted to them."}, "values": {"host_band_gap_eV": 3.37, "stable_charges": [1, 0, -2], "transition_levels": [{"charges": "+1/0", "above_valence_band_eV": 0.47, "below_conduction_band_eV": 2.91}, {"charges": "0/-2", "above_valence_band_eV": 2.19, "below_conduction_band_eV": 1.18}], "capture_of_a_carrier": {"charge_before": 1, "captures": "electron", "zero_phonon_line_eV": 2.91, "relaxation_energy_eV": 0.66, "mean_phonon_energy_meV": 48, "huang_rhys_factor": null, "classical_barrier_to_nonradiative_capture_eV": 1.9, "emission_peak_if_radiative_eV": 2.24, "emission_width_at_300_K_eV": 0.49}}}}, "formation_energy_from_the_elements_in_mid_gap": {"about": "The guest comes from its element at 0 K, and any atom that it replaces returns to its own, so no compound limits their chemical potentials. The Fermi level is in the middle of HSE06's gap, and each method has its own lowest charge there. The elements have r²SCAN's structures and magnetic orders in each method, but for weak moments and moves worth under 0.05 eV, and any change that r²SCAN found in a larger supercell is added in each. Unless it's noted otherwise, the r²SCAN and rev-vdW-DF2 values are VASP's, shifted by our DFT code's difference from it on single points in r²SCAN. The HSE06 value comes from the same code and supercells as its levels, with no dispersion forces. The rev-vdW-DF2 value comes from single points in VASP on r²SCAN's structures and spins, at each charge within 0.5 eV of the lowest in r²SCAN. HSE06's and rev-vdW-DF2's formation energies haven't been checked against measurements.", "r²SCAN": {"program": "VASP, shifted towards our DFT code", "charge": 0, "energy_eV": -0.35}, "HSE06": {"program": "our DFT code", "charge": 0, "energy_eV": -0.16, "by_charge_with_fermi_level_at_valence_band_top_eV": {"+1": -0.29, "0": -0.16, "−2": 3.57}}, "rev-vdW-DF2": {"program": "VASP, shifted towards our DFT code", "charge": 0, "energy_eV": -0.46}, "agreement": {"on_the_sign": "they agree", "spread_eV": 0.3, "spread_as_percent_of_the_mean_size": 93}}, "explaining_quantities": {"about": "These are for the first supercell, and the charges that came out stable, except those whose energy is only an estimate. Each functional relaxes from the last one's structure, and stops once it's predicted to gain under 8 meV more (16 in r²SCAN, after its first step), so distances may be a few hundredths of an Å off its own minimum, or still the last one's. One k-point can split bonds that should be equal, by as much as 6% for a soft centre in a narrow gap, and so a splitting of that size doesn't show a real distortion. A guest's move off its site may be false too. Orbitals are Kohn–Sham ones at the supercell's one k-point, which misses the band edges, and count from that functional's own valence-band top with no correction for the cell's charge, so they aren't transition levels. The nearest atoms needn't all be bonded.", "host_band_edges_on_r²SCAN's_structure_with_the_mean_potentials_aligned": {"r²SCAN": {"valence_band_top_eV": 0.0, "conduction_band_bottom_eV": 2.13}, "HSE06": {"valence_band_top_eV": -0.35, "conduction_band_bottom_eV": 2.29}}, "host_static_permittivity_in_r²SCAN_principal_values": [8.8, 8.8, 8.8], "r²SCAN": {"moments_and_shares": "within VASP's atomic spheres", "by_charge": {"+1": {"nearest_atoms_Å": {"Se": [1.79, 3.39], "Mg": [2.0], "Zn": [2.03]}, "largest_move_of_a_host_atom_Å": 0.72, "the_cell's_moment_μB": 1, "moment_on_the_guest_μB": 0.11, "highest_filled_orbital": {"eV": -0.35, "percent_on_the_guest": 8}, "lowest_empty_orbital": {"eV": 0.06, "percent_on_the_guest": 14}}, "0": {"nearest_atoms_Å": {"Se": [1.84, 3.37], "Zn": [1.95], "Mg": [1.98]}, "largest_move_of_a_host_atom_Å": 0.72, "the_cell's_moment_μB": 0, "highest_filled_orbital": {"eV": -0.06, "percent_on_the_guest": 13}, "lowest_empty_orbital": {"eV": 2.82, "percent_on_the_guest": 26}}, "-2": {"no_atom_moved_in_this_functional": true, "nearest_atoms_Å": {"Mg": [1.95], "Zn": [2.0, 2.01, 2.02]}, "largest_move_of_a_host_atom_Å": 0.53, "the_cell's_moment_μB": 0, "highest_filled_orbital": {"eV": 0.29, "percent_on_the_guest": 30}, "lowest_empty_orbital": {"eV": 3.64, "percent_on_the_guest": 0}}}}, "HSE06": {"moments_and_shares": "Hirshfeld's and Voronoi's, in our DFT code", "by_charge": {"+1": {"nearest_atoms_Å": {"Se": [1.75, 3.45], "Mg": [2.01], "Zn": [2.06]}, "largest_move_of_a_host_atom_Å": 0.74, "the_cell's_moment_μB": 1, "moment_on_the_guest_μB": 0.13, "highest_filled_orbital": {"eV": -0.37, "percent_on_the_guest": 5}, "lowest_empty_orbital": {"eV": 0.77, "percent_on_the_guest": 12}}, "0": {"nearest_atoms_Å": {"Se": [1.82, 3.38], "Zn": [1.95], "Mg": [1.99]}, "largest_move_of_a_host_atom_Å": 0.71, "the_cell's_moment_μB": 0, "highest_filled_orbital": {"eV": -0.11, "percent_on_the_guest": 9}, "lowest_empty_orbital": {"eV": 3.59, "percent_on_the_guest": 16}}, "-2": {"nearest_atoms_Å": {"Mg": [1.95], "Zn": [2.0, 2.0, 2.01]}, "largest_move_of_a_host_atom_Å": 0.53, "the_cell's_moment_μB": 0, "highest_filled_orbital": {"eV": 0.14, "percent_on_the_guest": 20}, "lowest_empty_orbital": {"eV": 4.22, "percent_on_the_guest": 0}}}}, "DD-RSH-CAM": {"moments_and_shares": "Hirshfeld's and Voronoi's, in our DFT code", "by_charge": {"+1": {"nearest_atoms_Å": {"Se": [1.72, 3.46], "Mg": [1.99], "Zn": [2.05]}, "largest_move_of_a_host_atom_Å": 0.73, "the_cell's_moment_μB": 1, "moment_on_the_guest_μB": 0.14, "highest_filled_orbital": {"eV": -0.38, "percent_on_the_guest": 4}, "lowest_empty_orbital": {"eV": 1.4, "percent_on_the_guest": 11}}, "0": {"nearest_atoms_Å": {"Se": [1.8, 3.38], "Zn": [1.94], "Mg": [1.98]}, "largest_move_of_a_host_atom_Å": 0.7, "the_cell's_moment_μB": 0, "highest_filled_orbital": {"eV": -0.08, "percent_on_the_guest": 8}, "lowest_empty_orbital": {"eV": 4.28, "percent_on_the_guest": 14}}, "-2": {"nearest_atoms_Å": {"Mg": [1.94], "Zn": [1.99, 1.99, 2.0]}, "largest_move_of_a_host_atom_Å": 0.54, "the_cell's_moment_μB": 0, "highest_filled_orbital": {"eV": 0.09, "percent_on_the_guest": 15}, "lowest_empty_orbital": {"eV": 4.92, "percent_on_the_guest": 0}}}}}, "structure": {"host": {"relaxed_in": "r²SCAN", "relaxed_by": "our DFT code", "cell": {"a": 5.738}, "sites": [["Mg", "1a", 0, 0, 0], ["Zn", "3c", 0, 0.5, 0.5], ["Se", "4e", 0.2562, 0.2562, 0.2562]], "starting_structure": "an ordered model of a disordered alloy, made by putting other elements into a structure from the Materials Project or the Crystallography Open Database and relaxing it with the learned potential PET-OMat"}, "defect_in_r²SCAN": {"supercell_vectors_Å": [[-5.738, -5.738, 5.738], [-5.738, 5.738, 5.738], [-5.738, 0.0, -11.475]], "the_16_nearest_atoms_from_the_guest_by_charge_Å": {"+1": [["Se", 1.77, -0.14, -0.22], ["Mg", -0.6, -1.34, -1.35], ["Zn", -0.66, 1.41, 1.31], ["Se", -1.97, -0.03, 2.76], ["Se", -2.0, 2.87, -0.06], ["Se", -1.93, 0.02, -3.0], ["Se", -1.95, -2.99, -0.01], ["Zn", 2.74, -1.76, 1.46], ["Zn", 2.67, 1.65, -1.73], ["Se", 1.07, 2.66, 2.57], ["Zn", -3.36, -1.49, 1.34], ["Zn", -3.33, 1.42, -1.54], ["Se", 0.98, -2.82, -2.86], ["Se", 1.09, -2.97, 2.72], ["Se", 0.98, 2.79, -2.99], ["Mg", -0.33, -1.4, 4.14]], "0": [["Se", 1.76, -0.38, -0.36], ["Zn", -0.54, 1.31, 1.33], ["Mg", -0.42, -1.38, -1.36], ["Se", -1.88, -0.1, 2.79], ["Se", -1.9, 2.79, -0.05], ["Zn", 2.75, 1.45, -1.66], ["Se", -1.82, -0.07, -3.02], ["Se", -1.81, -3.04, -0.04], ["Zn", 2.78, -1.69, 1.44], ["Zn", -3.2, 1.32, -1.54], ["Zn", -3.21, -1.58, 1.35], ["Se", 1.17, 2.59, 2.6], ["Se", 1.13, 2.7, -2.97], ["Se", 1.19, -3.01, 2.71], ["Se", 1.03, -2.98, -2.94], ["Mg", -0.26, -1.5, 4.16]], "-2": [["Mg", 1.14, -1.11, -1.13], ["Zn", -1.18, 1.2, -1.09], ["Zn", 1.1, 1.2, 1.17], ["Zn", -1.2, -1.09, 1.19], ["Se", -0.08, -3.04, 0.07], ["Se", -0.08, 0.11, -3.06], ["Se", 3.07, 0.11, 0.08], ["Se", -0.13, 0.16, 3.07], ["Se", -3.08, 0.15, 0.11], ["Se", -0.11, 3.1, 0.11], ["Se", 2.71, -2.7, -2.72], ["Mg", 1.39, -1.36, 4.34], ["Zn", 4.27, 1.57, -1.43], ["Zn", 1.43, 1.58, -4.28], ["Zn", -1.5, -1.36, -4.33], ["Zn", 1.38, -4.34, 1.48]]}}}, "notes": {"on all the methods": ["Charges from +2 to −2 were calculated, in a supercell of 48 atoms whose images lie 9.9 Å apart. There, at one mean-value k-point, away from Γ, VASP relaxed 114 defect structures with PBEsol, and then, with r²SCAN, the best at each charge that the defect held. A relaxation stops, often at its first step in the second functional, once it is predicted to gain under 4 meV more in the first or 8 meV in the second (16 after its first step), and that gain is counted. One that runs out of steps may have up to 50 meV left. The size correction (after Kumagai and Oba) uses a static permittivity of 8.8. Of the structures in PBEsol, 72 began from random places, at charges of +1, 0 and −2. An earlier best structure at each such charge was also relaxed further in PBEsol, towards a tolerance of 0.2 meV. Where PBEsol left other forms near the best there, the lowest few were relaxed in r²SCAN too. Last, ten in PBEsol began from the best structure of a nearby charge. That stage found no clearly lower state that is counted.", "Only its likeliest places and some random ones were calculated, so a lower one may have been missed.", "A guest that takes a host atom's site, and leaves that atom between the others, can count as this defect too, but the search often misses such forms. The values aren't compared with those of the two as separate defects, which may cost less.", "Only the nearest neighbours are listed, so longer bonds may be left out.", "Every value leaves out spin–orbit coupling, which in r²SCAN narrows the host's gap by 0.12 eV (6%).", "The host was relaxed with its symmetry kept. On a coarser k-mesh that both codes took, VASP's gap with the supercell's PAW files differs from our DFT code's in HSE06 by −0.017 eV (−0.7%), and in DD-RSH-CAM by −0.040 eV (−1.2%).", "DD-RSH-CAM's share of exact exchange comes from the electronic permittivity in r²SCAN, and wasn't made self-consistent. Fitted to the screening in the random-phase approximation on r²SCAN's bands, its inverse range is 1.21 Å⁻¹.", "The search can still miss a lower structure. In 91 settled defects of a random sample, twelve further random starting structures at each charge that they held lowered the least energy at some Fermi level by over 0.1 eV in 11, in r²SCAN's first supercell. The median of those falls was 0.4 eV (17% of the gap), and the largest 1.9 eV. Counting unstable charges too, 27 of 424 states fell by over 0.1 eV. This record's search had one more round than was tested there, and how often that still misses a structure wasn't measured.", "To scale any error here, 0.1 eV is 3.8% of this crystal's gap in HSE06. The tests and other runs of ours that the methods' notes cite mostly used earlier builds of the programs."], "on r²SCAN": ["Aligned by the mean electrostatic potential, HSE06's valence-band top lies 0.35 eV below r²SCAN's, and its conduction-band bottom 0.17 eV above r²SCAN's, whose gap is 2.13 eV with the supercell's settings. Unless it is said below, a deep level stays put while those edges move, so its depth changes by that edge's shift.", "With r²SCAN, VASP also relaxed the states that are stable or nearly so in a larger supercell, of 96 atoms whose images lie 14.1 Å apart, and corrected them likewise. That changed their energies by −0.06 eV at +1, −0.06 eV at 0, +0.01 eV at −1 and +0.02 eV at −2. The results include those changes, while the structures and the relaxation that follows a capture are the first cell's. Any other charge takes the change of the nearest one that was repeated. Counting from the valence-band top, the first cell alone gave (+1/0) at 0.17 eV; (0/−2) at 1.73 eV.", "The level (0/−2) takes more than one electron at once (negative U), and there the charge −1 lies 0.56 eV higher with its hole self-trapped (and its self-interaction taken out).", "At a charge of −2, it has 1 Mg at 1.95 Å and 3 Zn at 2.01 Å. At a charge of 0, it has 1 Se at 1.84 Å, 1 Zn at 1.95 Å and 1 Mg at 1.98 Å, and one Se atom has moved 0.7 Å away from it. At a charge of +1, with one unpaired electron and 46% of the atoms' spin on one Se, it has 1 Se at 1.79 Å, 1 Mg at 2.00 Å and 1 Zn at 2.03 Å, and one Se atom has moved 0.7 Å away from it.", "These energies put the crystal 14 meV per atom above its competing phases of other formulas, which is within the functional's error, so it is taken as level with them, which narrows the chemical potentials' range or fixes them. From its element at 0 K, whatever else that would form, it costs 3.04 eV less.", "Of that relaxation, 0.10 eV is the correction for the cell's size, mostly for the ions' polarisation beyond it. The motion and its forces are only those within the cell. By the forces that set off that motion, the phonons' mean energy is 36 meV, and so the Huang–Rhys factor is 12. That makes the band 0.29 eV wide at half its height in the cold, and 0.37 eV at 300 K. The two states' parabolas cross 2.5 eV up, which is the classical barrier to capture without light. Any error in HSE06's gap passes into these energies. Stiff modes rule the phonons' mean energy, so the Huang–Rhys factor is a lower bound. In our tests of an earlier version of this method in GaN, emission peaks were 0.15 to 0.9 eV too low, or 4 to 26% of its gap.", "With the Fermi level at the valence-band top, the formation energy is 5.02 eV at a charge of −1. By these runs that charge is never stable.", "O₂ is taken as no richer than at 1000 K and 1 bar, and all else is at 0 K.", "The level (+1/0) lies inside r²SCAN's own valence band, and would leave the gap if it moved with that edge to HSE06's. HSE06 often makes so wide a gap too narrow, by a few tenths of an eV or, in the widest, by over 2 eV, so levels may lie further from one edge or both than is given, and one just inside the true gap may be missed. The edges' error also passes into the formation energies of charged states, and of those with a shallow or localised carrier.", "The chemical potentials rest on energies at 0 K in r²SCAN, by our DFT code, of the elements, the host and any competing phases, each relaxed within its symmetry and searched for lower magnetic states in small cells. Those phases were picked from lists of known and predicted crystals by earlier calculations and learned potentials' estimates, so one may have been missed. Unmeasured cells that seem to be only the host with a little of the guest weren't counted."], "on HSE06": ["Our DFT code then relaxed the perfect cell and six of the defect's structures in HSE06, on the same lattice. The perfect cell's atoms moved by up to 0.01 Å, which gained 0.00 eV, and the defect's structures were given the same moves beforehand. The valence-band top and the gap of 2.64 eV are HSE06's by our DFT code for the crystal's own cell, whose atoms were relaxed likewise, but on a k-mesh and with its symmetry kept. That hardly changed the gap.", "At each structure's end our DFT code searched for a lower electronic state, with the net spin free. The atoms were held in that search, so it can miss a state that is lower only once they have moved. For the states that count it found none more than 0.03 eV lower.", "With r²SCAN, VASP also relaxed the states that are stable or nearly so in a larger supercell, of 96 atoms whose images lie 14.1 Å apart, and corrected them likewise. That changed their energies by −0.06 eV at +1, −0.06 eV at 0, +0.01 eV at −1 and +0.02 eV at −2. HSE06 wasn't run in that cell, and its energies at those charges are given the same changes. Any other charge takes the change of the nearest one that was repeated.", "As the Fermi level rises through the gap, the defect's charge goes from +1 to 0, then −2. (+1/0) lies 0.13 eV above the valence-band top and 2.51 eV below the conduction-band bottom. (0/−2) lies 1.87 eV above the valence-band top and 0.77 eV below the conduction-band bottom. It takes more than one electron at once (negative U), and there the charge −1 lies 0.92 eV higher.", "Counting from the valence-band top, the study from r²SCAN's energies, in the same gap, has (+1/0) at 0.18 eV; (0/−2) at 1.76 eV.", "At a charge of −2, it has 1 Mg at 1.95 Å and 3 Zn at 2.00 Å. At a charge of 0, it has 1 Se at 1.82 Å, 1 Zn at 1.95 Å and 1 Mg at 1.99 Å, and one Se atom has moved 0.7 Å away from it. At a charge of +1, with one unpaired electron and 59% of the atoms' spin on one Se, it has 1 Se at 1.75 Å, 1 Mg at 2.01 Å and 1 Zn at 2.06 Å, and one Se atom has moved 0.7 Å away from it.", "The defect's own relaxation in HSE06 gained 0.17 eV at +2, 0.05 eV at +1, 0.01 eV at 0, 0.09 eV at −1 and 0.01 eV at −2.", "HSE06 often makes so wide a gap too narrow, by a few tenths of an eV or, in the widest, by over 2 eV, so levels may lie further from one edge or both than is given, and one just inside the true gap may be missed.", "The search can miss holes that are trapped on separate anions, and the hybrid was given a further start for them only where its notes say so, on one choice of atoms. So a state with several holes may lie lower than any here, by some tenths of an eV or more, which would move or add levels on the valence band's side."], "on DD-RSH-CAM": ["Our DFT code then relaxed the perfect cell and six of the defect's structures in DD-RSH-CAM, on the same lattice. The perfect cell's atoms moved by up to 0.02 Å, which gained 0.03 eV, and the defect's structures were given the same moves beforehand. The valence-band top and the gap of 3.37 eV are DD-RSH-CAM's by our DFT code for the crystal's own cell, whose atoms were relaxed likewise, but on a k-mesh and with its symmetry kept. That widened the gap by 0.01 eV. DD-RSH-CAM's share of exact exchange falls from 100% at short range to 17% at long range, which is the inverse of the crystal's electronic permittivity, and is half way between at 0.4 Å.", "At each structure's end our DFT code searched for a lower electronic state, with the net spin free. The atoms were held in that search, so it can miss a state that is lower only once they have moved. For the states that count it found none more than 0.03 eV lower.", "With r²SCAN, VASP also relaxed the states that are stable or nearly so in a larger supercell, of 96 atoms whose images lie 14.1 Å apart, and corrected them likewise. That changed their energies by −0.06 eV at +1, −0.06 eV at 0, +0.01 eV at −1 and +0.02 eV at −2. DD-RSH-CAM wasn't run in that cell, and its energies at those charges are given the same changes. Any other charge takes the change of the nearest one that was repeated.", "As the Fermi level rises through the gap, the defect's charge goes from +1 to 0, then −2. (+1/0) lies 0.47 eV above the valence-band top and 2.91 eV below the conduction-band bottom. (0/−2) lies 2.19 eV above the valence-band top and 1.18 eV below the conduction-band bottom. It takes more than one electron at once (negative U), and there the charge −1 lies 0.77 eV higher.", "Counting from the valence-band top, the study from r²SCAN's energies, in HSE06's gap of 2.6 eV, has (+1/0) at 0.18 eV; (0/−2) at 1.76 eV.", "At a charge of −2, it has 1 Mg at 1.94 Å and 3 Zn at 1.99 Å. At a charge of 0, it has 1 Se at 1.80 Å, 1 Zn at 1.94 Å and 1 Mg at 1.98 Å, and one Se atom has moved 0.7 Å away from it. At a charge of +1, with one unpaired electron and 63% of the atoms' spin on one Se, it has 1 Se at 1.72 Å, 1 Mg at 1.99 Å and 1 Zn at 2.05 Å, and one Se atom has moved 0.7 Å away from it.", "The defect's own relaxation in DD-RSH-CAM gained 0.25 eV at +2, 0.10 eV at +1, 0.04 eV at 0, 0.07 eV at −1 and 0.03 eV at −2.", "At a charge of +1 the defect can capture an electron from the conduction-band bottom, which frees 2.91 eV. The atoms then move, by 4.7 amu^½ Å in mass-weighted distance, and give 0.66 eV to phonons, so the emission peaks at 2.24 eV. Of that relaxation, 0.12 eV is the correction for the cell's size, mostly for the ions' polarisation beyond it. The motion and its forces are only those within the cell. By the forces that set off that motion, the phonons' mean energy is 48 meV. That makes the band 0.42 eV wide at half its height in the cold, and 0.49 eV at 300 K. The two states' parabolas cross 1.9 eV up, which is the classical barrier to capture without light. Any error in DD-RSH-CAM's gap passes into these energies. Stiff modes rule the phonons' mean energy, and far softer ones the atoms' motion, so that Huang–Rhys factor can't be trusted. This hybrid's light, as it's calculated here, wasn't checked against measurement.", "The search can miss holes that are trapped on separate anions, and the hybrid was given a further start for them only where its notes say so, on one choice of atoms. So a state with several holes may lie lower than any here, by some tenths of an eV or more, which would move or add levels on the valence band's side."]}, "run_times": ["HSE06 single point, with a search for lower states, in our DFT code (48 atoms): 415 s on 8 vCPUs (Intel Xeon).", "HSE06 relaxation, with a search for lower states, in our DFT code, 7 runs (48 to 49 atoms): 206 to 3,899 s each on 8 vCPUs (AMD EPYC, Intel Xeon).", "HSE06 band edges of the host in our DFT code, 2 runs (8 atoms): 32 to 34 s each on 16 vCPUs (Intel Xeon).", "HSE06 relaxation of the host's own cell in our DFT code (8 atoms): 14 s on 8 vCPUs (AMD EPYC).", "DD-RSH-CAM single point, with a search for lower states, in our DFT code, 2 runs (48 to 49 atoms): 226 to 367 s each on 8 vCPUs (AMD EPYC).", "DD-RSH-CAM relaxation, with a search for lower states, in our DFT code, 7 runs (48 to 49 atoms): 339 to 4,711 s each on 8 vCPUs (AMD EPYC, Intel Xeon).", "DD-RSH-CAM band edges of the host in our DFT code, 2 runs (8 atoms): 69 to 72 s each on 16 vCPUs (Intel Xeon).", "DD-RSH-CAM relaxation of the host's own cell in our DFT code (8 atoms): 32 s on 8 vCPUs (Intel Xeon).", "HSE06 single point of a reference in our DFT code (2 atoms): 10 s on 8 vCPUs (AMD EPYC).", "r²SCAN single point, with a search for lower states, in our DFT code, 4 runs (48 to 49 atoms): 44 to 165 s each on 8 vCPUs (AMD EPYC, Intel Xeon).", "r²SCAN single point of a reference in our DFT code (2 atoms): 9 s on 8 vCPUs (AMD EPYC).", "G₀W₀ of the host in our DFT code (8 atoms): 20 s on 16 vCPUs (AMD EPYC).", "G₀W₀ of a doped supercell in our DFT code, 2 runs (49 atoms): 159 to 176 s each on 16 vCPUs (AMD EPYC)."]}